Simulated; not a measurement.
{"title": "On amorphous SiO₂ with 1.4 free OH per nm², one Si atom takes 1 acnac", "sort": "removal by an acid", "process": "A model of a step in thermal atomic layer etching. Materials and reagents are varied systematically, so this pair needn't be a known or workable etch.", "surface": "amorphous SiO₂ with 1.4 free OH per nm². The reacting atom is one of the top Si atoms, chosen for its low coordination. It starts with 4 O as neighbours.", "notation": "Each energy is that of its equation's right side less the left, so it's negative where energy is released. What isn't in square brackets is a gas. acnac is 4-iminopent-2-en-2-olate.", "series": [{"series": "On oxides, a metal atom takes 1 acnac", "what_changes": "the surface", "here": "amorphous SiO₂ with 1.4 free OH per nm²"}, {"series": "On amorphous SiO₂ with 1.4 free OH per nm², one Si atom takes 1 of an anionic ligand", "what_changes": "the ligand", "here": "acnac"}, {"series": "On amorphous SiO₂ with 1.4 free OH per nm², one Si atom takes one acnac after another", "what_changes": "their number", "here": 1}], "method": {"slab": "The slab was cut from a glass that the learned potential PET-MAD-S 1.6 quenched from the melt, and that r²SCAN+rVV10 relaxed to zero stress. Its lower part is held, and the cut bonds there are capped with H or OH. That potential chose which silanols to condense, and annealed the top, and r²SCAN+rVV10 then chose among several forms. For this record DFT relaxed all but the 34 held atoms of the slab's 95 (Si₂₉H₈O₅₈), in a periodic cell of 12.05 by 12.04 Å at 91° (1.45 nm²) that is 30 Å high.", "dft": "Plane-wave PAW DFT in our DFT code, with a cutoff of 570 eV (around which the plane waves fade out), the Γ point alone, Gaussian smearing of 0.02 eV and a dipole correction. Each gas is one molecule in a box, at the same cutoff. Structures were converged on r²SCAN+rVV10's own forces, to 0.03 eV/Å unless a doubt says otherwise, by our optimiser, in which a learned potential only chooses the next point. Each energy is then a single point with a search for lower electronic states, magnetic ones included. The values in HSE06-D3(BJ), rev-vdW-DF2, RPBE and ωB97M-V are such single points on r²SCAN+rVV10's structures, and not those methods' own minima or saddles. RPBE has no dispersion term, so can put a state that dispersion binds, as it does a large adsorbed molecule, far too high.", "search": "Each changed surface was searched with the potential PET-MAD-S 1.6, learned from r²SCAN without spin, with D3(BJ) added, in 480 relaxations from random starts, short hot dynamics, ligands placed anew, hops of anions and hops of protons. Only forms in which every ligand is whole and bonded to the reacting atom, and no other metal atom has moved by over 1.6 Å, were counted. None was counted in which a bridge between two other Si has opened. Those counts include a deeper search, from new starts and with more moves of anions, for the surface with 1 acnac on its Si atom and 1 H on its O atoms. More starts were then made from these states' forms and their relatives' (with other ligands, or more or fewer, on this slab or a like one), and most were first relaxed and ranked with a second learned potential. Such a start led DFT to the given form of [the surface with 1 acnac on its Si atom and 1 H on its O atoms]. This record's counts and times leave out that ranking, and the starts that weren't kept. Molecules' shapes and spins were searched with the learned potential OrbMol-v2. DFT relaxed the lowest one or few of each, and its own lowest is given. A lower form may exist."}, "known_errors": ["This sort missed our check against whether acetylacetone etches oxide powders continuously, a little or not at all, which tests only an order. Over 9 cases, the energy of an atom's whole removal from one flat face in r²SCAN+rVV10 put 7 of 20 like pairs (35%) in the measured order, where the mark was 75% and chance gives 50%. So these energies alone don't tell which oxides an acid etches. No other acid was tested. Split afterwards, 4 of 6 pairs of one valence were right, but only 3 of the other 14. The likely reason is that these energies lack the entropy of the gas that is used up, and so favour a metal that takes more ligands.", "A search with twice the effort and another seed led DFT to a form of one of the changed surfaces over 0.1 eV lower in 11 of 46 repeated cases (by up to 1.33 eV). Those repeats were made without any deeper search. On halides, slabs with 1.5 to 2.1 times the atoms changed 12 cases' energies by 0.076 eV on average (2.1% of their mean size), and by at most 0.22. VASP, on the same structures and where it found the same total moments, changed 26 cases' energies by 0.035 eV on average (1.3% of their mean size), and by at most 0.18. A finer k-mesh changed 24 cases' energies by 0.007 eV on average (0.2% of their mean size), and by at most 0.08.", "With two or more ligands on the atom, one search alone can miss a far lower form. ", "Molecules and crystals passed our check of the changes between like cases, against measured or tabulated enthalpies, which include the vibrations that these energies lack. r²SCAN+rVV10's mean errors, with their shares of the enthalpies' mean size, were 0.17 eV (5%) for 19 sublimations of halides, 0.10 eV (9%) for 13 gaseous dimers and adducts, 0.31 eV (33%) for 9 gas reactions that each exchange two to four F for Cl (half of it from InF₃ alone) and 0.33 eV (35%) for 4 reactions that form gaseous acetylacetonates. In the first two groups its values mostly lie above the enthalpies. On r²SCAN+rVV10's structures the four shares were 4, 8, 50 and 52% in HSE06-D3(BJ); 11, 10, 39 and 46% in rev-vdW-DF2; 43, 42, 41 and 53% in RPBE; 4, 5, 35 and 24% in ωB97M-V.", "Energies are electronic ones, extrapolated to no smearing, with no zero-point, thermal or entropy terms and no spin–orbit coupling. They hold for this slab and coverage, and the slab's size wasn't varied for this case.", "These are differences between minima. No barrier was calculated, nor any decomposition of the ligands, and each gas is the one written molecule, though some would condense or form larger ones."], "doubts": ["This is one patch of 1.5 nm² of one glass, whose sites differ from each other and from other patches'. It has strained small rings, and hollows about 5 Å deep. Its two silanols are a vicinal pair, with no hydrogen bond. One top Si is strongly flattened, and may be unusually reactive.", "The reacting Si is in a strained three-membered ring, so it's probably more reactive than most of a silica surface."], "values": [{"quantity": "energy to take up the last ligand from its acid", "definition": "[the starting surface] + Hacnac → [the surface with 1 acnac on its Si atom and 1 H on its O atoms]", "eV": {"r²SCAN+rVV10": -2.8, "HSE06-D3(BJ)": -2.81, "rev-vdW-DF2": -2.43, "RPBE": -0.95, "ωB97M-V": -2.77}, "agreement": "The 4 methods with dispersion agree on the sign, and span 0.38 eV, or 14% of r²SCAN+rVV10's value. RPBE, without dispersion, has the same sign as r²SCAN+rVV10."}], "states": {"about": "All of these are r²SCAN+rVV10's, unless a key names another method. An atom's number is its place in the cell, and a bonded neighbour is any atom within about 1.3 times the sum of the covalent radii. A slab's gap and edges are those of the whole thin slab at its k-points, surface states and underside included, so they aren't the material's own. The dipole is the whole cell's, and is positive where its positive end is on top. Numbers differ from state to state. Positions are those of the reacting atom, its ligands and their bonded neighbours, or of the atoms around a vacancy, with the vacuum along +z.", "each": [{"state": "the starting surface", "formula": "Si₂₉H₈O₅₈", "bonded_neighbours_Å": {"Si79": "O94 1.62, O70 1.62, O68 1.65, O80 1.67"}, "bonds_that_tie_it_to_the_surface_Å": {"Si79": [1.62, 1.65, 1.67]}, "bader_charges_e": {"Si79": 3.34}, "gap_eV": {"r²SCAN+rVV10": 5.78, "HSE06-D3(BJ)": 6.88}, "band_edges_from_the_vacuum_eV": {"r²SCAN+rVV10": {"highest_filled": -7.85, "lowest_empty": -2.07}, "HSE06-D3(BJ)": {"highest_filled": -8.77, "lowest_empty": -1.89}}, "dipole_e_Å": -0.31, "positions_Å": "O68 11.74 6.12 13.35; O70 9.80 6.16 15.10; Si79 11.40 6.35 14.95; O80 12.15 7.78 15.38; O94 12.05 5.18 15.87"}, {"state": "the surface with 1 acnac on its Si atom and 1 H on its O atoms", "formula": "Si₂₉C₅H₁₇NO₅₉", "other_starts_relaxed_by_dft_lie_higher_by_eV": [0.78, 0.93, 1.02, 1.12], "bonded_neighbours_Å": {"Si79": "O70 1.59, O94 1.60, O68 1.64, N103 1.78", "H96": "O94 0.98"}, "bonds_that_tie_it_to_the_surface_Å": {"Si79": [1.59, 1.64]}, "ligands'_bonds_to_metal_atoms_Å": ["acnac: O97–Si71 1.72, N103–Si79 1.78"], "rise_from_its_starting_place_Å": -0.05, "bader_charges_e": {"Si79": 3.32, "O97": -1.4, "N103": -1.57, "sum over the ligands": -0.78}, "gap_eV": {"r²SCAN+rVV10": 3.58, "HSE06-D3(BJ)": 4.45}, "band_edges_from_the_vacuum_eV": {"r²SCAN+rVV10": {"highest_filled": -6.58, "lowest_empty": -3.0}, "HSE06-D3(BJ)": {"highest_filled": -7.12, "lowest_empty": -2.66}}, "dipole_e_Å": 0.37, "positions_Å": "O68 11.72 5.80 13.50; O70 9.55 5.19 14.91; Si71 9.46 0.60 14.43; Si79 11.15 5.20 14.90; O94 11.80 5.88 16.19; H96 12.15 6.80 16.19; O97 10.27 0.81 15.94; C98 11.53 0.56 16.19; C99 11.78 -0.76 16.84; C100 12.56 1.45 15.98; C101 12.53 2.81 15.57; C102 13.84 3.52 15.65; N103 11.46 3.46 15.16; H104 11.26 -0.78 17.80; H105 11.32 -1.53 16.21; H106 12.84 -0.94 17.00; H107 13.54 1.09 16.27; H108 14.29 3.35 16.63; H109 14.52 3.09 14.91; H110 13.76 4.59 15.49; H111 10.61 2.89 15.08"}, {"state": "Hacnac", "formula": "C₅H₉NO", "bonded_neighbours_Å": {"H1": "N8 1.02"}, "bader_charges_e": {"H1": 0.51, "O2": -1.21, "N8": -1.28}}]}, "run_times": ["r²SCAN+rVV10 relaxation in our DFT code, with the learned potential PET-MAD choosing the steps, 6 runs (95 to 111 atoms): 63 to 473 s each on 16 vCPUs (AMD EPYC, AMD EPYC 9755, Intel Xeon).", "r²SCAN+rVV10 single point in our DFT code, with a search for lower electronic states, 6 runs (95 to 111 atoms): 76 to 172 s each on 16 vCPUs (AMD EPYC, AMD EPYC 9755, Intel Xeon).", "search for low forms with the learned potential PET-MAD and D3(BJ), 5 runs (95 to 111 atoms): 2,579 to 6,068 s each on 16 vCPUs (AMD EPYC, Intel Xeon).", "rev-vdW-DF2 single point in our DFT code, with a search for lower electronic states, 2 runs (95 to 111 atoms): 82 to 85 s each on 16 vCPUs (AMD EPYC, AMD EPYC 9755).", "RPBE single point in our DFT code, with a search for lower electronic states, 2 runs (95 to 111 atoms): 34 to 70 s each on 16 vCPUs (AMD EPYC, AMD EPYC 9755).", "HSE06-D3(BJ) single point in our DFT code, with a search for lower electronic states (95 atoms): 17 s on one H200.", "ωB97M-V single point in our DFT code, with a search for lower electronic states (95 atoms): 24 s on one H200.", "HSE06-D3(BJ) single point in our DFT code, with a search for lower electronic states (111 atoms): 15 s on one H100.", "ωB97M-V single point in our DFT code, with a search for lower electronic states (111 atoms): 35 s on one H100.", "search for a molecule's low forms with the learned potential OrbMol-v2 (16 atoms): 68 s on 8 vCPUs (Intel Xeon).", "r²SCAN+rVV10 relaxation of a molecule in our DFT code, with the learned potential OrbMol-v2 choosing the steps (16 atoms): 30 s on 16 vCPUs (AMD EPYC).", "r²SCAN+rVV10 single point of a molecule in our DFT code, with a search for lower electronic states (16 atoms): 53 s on 8 vCPUs (AMD EPYC).", "rev-vdW-DF2 single point of a molecule in our DFT code, with a search for lower electronic states (16 atoms): 33 s on 8 vCPUs (AMD EPYC).", "RPBE single point of a molecule in our DFT code, with a search for lower electronic states (16 atoms): 18 s on 8 vCPUs (AMD EPYC).", "HSE06-D3(BJ) single point of a molecule in our DFT code, with a search for lower electronic states (16 atoms): 19 s on one H200.", "ωB97M-V single point of a molecule in our DFT code, with a search for lower electronic states (16 atoms): 20 s on one H200."]}